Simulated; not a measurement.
{"formula": "K4SrU3O12", "space_group": "Im-3m", "property": "dielectric response", "method": {"name": "r²SCAN perturbation theory, at 0 K", "program": "dft", "known_error": "In our tests against measurements, in r²SCAN, electronic permittivities under 5, in transition metals' compounds, were typically 10% off (4 crystals), but no tested crystal had Pa or a heavier actinide."}, "notes": ["The indices and the reflectance, at normal incidence, hold well below the gap and above the vibrations, and the polarisability is by Clausius and Mossotti's relation.", "Tensors have x along a and y in the plane of a and b, and a Born tensor is that of the atom at its site's listed position, with a row for each direction of the field. An element's sites are numbered in the structure's order.", "The listed frequencies are harmonic, at Γ and transverse, with each degenerate set given once, and a negative one is imaginary. Stability away from Γ wasn't calculated.", "The values leave out spin–orbit coupling.", "The remaining notes are on the crystal's structure and ground state.", "Where empty 5f levels set the gap, that in r²SCAN can be far narrower than a hybrid functional's, and we haven't tested it against measurement.", "With spin–orbit coupling a gap in r²SCAN is usually too narrow, so it needn't be nearer the real one than the gap without."], "caution": "Some of these results are doubtful; see the notes after them.", "values": {"static_permittivity": null, "electronic_permittivity": 4.05, "ionic_permittivity": null, "refractive_index": 2.01, "principal_refractive_indices": [2.013, 2.013, 2.013], "birefringence": 0.0, "reflectance_below_the_gap": 0.113, "electronic_polarisability_Å3_per_formula_unit": 39.7, "static_permittivity_tensor": null, "electronic_permittivity_tensor": [[4.05, 0, 0], [0, 4.05, 0], [0, 0, 4.05]], "born_charges_e": [{"site": "K", "mean": 1.19, "tensor": [[1.19, -0.15, -0.15], [-0.15, 1.19, -0.15], [-0.15, -0.15, 1.19]]}, {"site": "Sr", "mean": 3.14}, {"site": "U", "mean": 6.54, "tensor": [[5.54, 0, 0], [0, 7.04, 0], [0, 0, 7.04]]}, {"site": "O1", "mean": -2.63, "tensor": [[-6.09, 0, 0], [0, -0.89, 0], [0, 0, -0.89]]}, {"site": "O2", "mean": -1.96, "tensor": [[-3.72, 0, 0], [0, -1.08, 0], [0, 0, -1.08]]}], "infrared_active_frequencies_cm-1": [83, 101, 103, 183, 233, 266, 427, 681], "permittivity_that_each_adds": null, "other_optical_frequencies_cm-1": [-52, 92, 97, 99, 155, 160, 205, 223, 250, 289, 330, 489, 763, 786], "highest_polar_longitudinal_frequency_cm-1": 771}, "structure": {"cell": {"a": 8.702}, "sites": [["K", "8c", 0.25, 0.25, 0.25], ["Sr", "2a", 0, 0, 0], ["U", "6b", 0, 0.5, 0.5], ["O", "12d", 0.25, 0, 0.5], ["O", "12e", 0.2785, 0, 0]], "relaxed_in": "r²SCAN", "starting_structure": "a measured one from the Crystallography Open Database"}, "ground_state": {"method": "r²SCAN", "program": "dft", "energy_above_hull_meV_per_atom": 0, "magnetic_order": "none"}, "notes_on_the_results": {"notes": ["The static permittivity is too unsure to count as a result. A vibration at Γ is imaginary, at 52i cm⁻¹, so in r²SCAN the crystal would distort, unless zero-point motion or heat holds it. The ions' response holds only at a minimum. Moving the atoms along the vibration at 52i cm⁻¹ would lower the space group to I4/m, R-3 or C2/m, or further, depending on how its components are combined. As calculated, the static permittivity would be 15.7.", "The lowest optical vibration's kinetic energy is 100% O, and the highest one's 100% O.", "By site, the lowest vibration's kinetic energy is 52% O1 and 48% O2.", "The structure's symmetry forbids piezoelectricity."]}, "run_times": {"this_property": ["r²SCAN DFPT Γ-point phonons, permittivity and Born charges with their ground state (20 atoms, 4×4×4 k-mesh, 4×4×4 k-mesh for the field's response in a reduced basis): 7.4 min on 16 vCPUs (AMD EPYC)."]}}